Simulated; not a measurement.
{"formula": "Sr5Ga2", "space_group": "C2/c", "property": "plasma frequency and Fermi velocity", "method": {"name": "r²SCAN", "program": "The DFT code and BoltzTraP2 26.3.1", "known_error": "In our tests on 28 metals, its plasma frequencies missed the measured ones by 13% in the median and were mostly too high, most of all in the magnets Fe and FeSn, at 1.7 and 2.6 times the measured."}, "notes": ["BoltzTraP2 interpolated the bands from 814 irreducible k-points. The sums over the Fermi surface are at 300 K, without spin–orbit coupling. The plasma frequency is Drude's, unscreened. All electrons are taken to have one mean free path λ, which isn't calculated. Correlations that make electrons heavier are left out.", "These are the figures of the magnetic order that is given, and can change much with that order."], "caution": "The crystal's structure or ground state is in some doubt; see the notes after the results.", "values": {"plasma_frequency_eV": 1.11, "rms_fermi_velocity_1e5_m_per_s": 1.94, "resistivity_times_mean_free_path_1e-16_ohm_m2": 84.6, "lowest_plasma_frequency_eV": 1.0, "highest_plasma_frequency_eV": 1.19, "resistivity_times_mean_free_path_along_best_axis_1e-16_ohm_m2": 76.7, "resistivity_times_mean_free_path_along_worst_axis_1e-16_ohm_m2": 103, "spin_polarisation_of_current_percent": 71}, "structure": {"cell": {"a": 18.351, "b": 7.512, "c": 8.342, "beta": 98.73}, "sites": [["Sr", "4e", 0, 0.069, 0.25], ["Sr", "8f", 0.0874, 0.385, 0.9233], ["Sr", "8f", 0.2182, 0.0728, 0.3203], ["Ga", "8f", 0.1096, 0.2161, 0.5743]], "relaxed_in": "r²SCAN", "starting_structure": "a calculated one from the Alexandria database"}, "ground_state": {"method": "r²SCAN", "program": "dft", "energy_above_hull_meV_per_atom": 13, "magnetic_order": "ferrimagnetic"}, "notes_on_the_results": {"notes": ["The plasma frequency is 1.19 eV at 10° from c, 1.15 along b and 1.00 at 10° from the normal to the bc plane, with a root mean square of 1.11.", "The resistivity times λ is 76.7 × 10⁻¹⁶ Ω m² along b, 78.8 at 13° from c and 103 at 13° from the normal to the bc plane, with a harmonic mean of 84.6.", "The mean plasma frequency is 0.43 eV for the spin of the positive moments and 1.03 eV for the spin of the negative moments, which add in squares. In these sums the two spins have 0.01 and 0.50 states per eV and atom, with root-mean-square velocities of 4.76 and 1.82 × 10⁵ m/s. With one relaxation time, the current's spin polarisation is 71%, in favour of the spin of the negative moments.", "The remaining notes are on the crystal's structure and ground state.", "Learned potentials relaxed some other structures of this formula and put them higher, and DFT didn't calculate them, so one may still be lower.", "DFT often gives a metal weak moments that the real one lacks, so this one's may not be real."]}, "run_times": {"this_property": ["r²SCAN single point with band energies, 7 runs (14 atoms, 192 k-points, spin-polarised): from 70 s (bands at 44 k-points) to 2.1 min (bands at 814 k-points) on 16 vCPUs (AMD EPYC), summing to 11 min.", "BoltzTraP2, band interpolation and Boltzmann transport, 4 runs (14 atoms): from 3 s (18 bands, 44 irreducible k-points) to 6 s (19 bands, 814 irreducible k-points) on 4 vCPUs (AMD EPYC), summing to 16 s.", "Together these used 3.0 vCPU-hours."]}}